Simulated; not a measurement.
{"formula": "LaMo2F11", "space_group": "Ibam", "property": "magnetic ordering temperature, exchange couplings and magnons", "method": {"name": "r²SCAN+U (U = 2.7 eV on Mo) fit to collinear orders' energies, with a classical Monte Carlo", "program": "The DFT code and UppASD 6.0.2", "known_error": "On oxides and fluorides with a U it was mostly too low, and came within a quarter of the measured ordering temperature for 7 of 9 in our first test but only 1 of 11 in a second, where it gave 0.1 to 2 times the measured one, and it was far too high for a ferromagnetic iodide."}, "notes": ["The couplings are from the energies of collinear orders, with the relaxed crystal held. 13 runs were made, in cells of up to 56 atoms. The k-meshes have 12 to 27 points.", "The magnons are from linear spin-wave theory without anisotropy.", "The Curie–Weiss temperature is much rougher than an ordering temperature, and can have the wrong sign where couplings compete.", "A coupling's neighbours are the number of such pairs that an atom of its first site has, on average.", "With the same couplings, quantum spins S would have mean-field and Curie–Weiss temperatures (S + 1)/S times as large as these classical ones.", "With a U the couplings and magnons may still be too strong. Classical spins order too low, which can hide that in the temperature.", "The remaining notes are on the crystal's structure and ground state.", "The gap in r²SCAN+U may be too narrow, but a U on Mo or W can also open a gap in a crystal that is really a metal.", "r²SCAN+U can choose the wrong magnetic order, or give one to a crystal that really has none."], "caution": "Some of these results are doubtful; see the notes after them.", "values": {"neel_temperature_K": 14, "mean_field_temperature_K": 42, "curie_weiss_temperature_K": -47, "model_keeps_the_order": true, "magnon_bandwidth_meV": 9.8, "fastest_magnon_speed_km_per_s": 3.7, "slowest_magnon_speed_km_per_s": 1.2, "mean_spins_with_what_they_induce_μB": {"Mo": 2.0}, "chief_couplings": [{"pair": "Mo–Mo", "distance_Å": 4.05, "neighbours": 2, "spins": "opposed", "J_meV": -2.03}, {"pair": "Mo–Mo", "distance_Å": 4.1, "neighbours": 1, "spins": "opposed", "J_meV": -7.24}, {"pair": "Mo–Mo", "distance_Å": 5.24, "neighbours": 2, "spins": "parallel", "J_meV": -0.3}, {"pair": "Mo–Mo", "distance_Å": 6.03, "neighbours": 2, "spins": "opposed", "J_meV": -0.09}]}, "structure": {"cell": {"a": 7.6, "b": 9.888, "c": 11.204}, "sites": [["La", "4a", 0, 0, 0.25], ["Mo", "8j", 0.1353, 0.3205, 0], ["F", "4d", 0.5, 0, 0], ["F", "8j", 0.1348, 0.7179, 0], ["F", "16k", 0.0953, 0.1922, 0.1345], ["F", "16k", 0.2416, 0.0725, 0.3752]], "relaxed_in": "r²SCAN+U (U = 2.7 eV on Mo)", "starting_structure": "a calculated one from the Alexandria database"}, "ground_state": {"method": "r²SCAN+U", "program": "dft", "energy_above_hull_meV_per_atom": 8, "magnetic_order": "antiferromagnetic"}, "notes_on_the_results": {"notes": ["They are fitted to E = −Σ J e·e over pairs of unit vectors, so a positive J favours parallel spins. There are 7 couplings, out to 6.6 Å, which take in those of longer bonds. Of the couplings, 3 are too small to tell from none, and taken as none. The fit misses the energies by 0.01 meV per spin, where those energies span 11 meV per spin.", "All of one atom's couplings add up to: Mo +10.9 meV. In such a sum each counts as positive where it favours this order. In the model, parallel spins lie 11 meV per spin above this order, with the structure held.", "In the model this order is stable against every small turn, so no spiral, canting or other order lies lower.", "In one direction its order has next to no stiffness, since its layers or chains are hardly coupled or since couplings cancel, and a lone layer or chain of such spins never quite orders. So the Monte Carlo's figure is only an estimate: the temperature at which the order spreads across the finite sample that was simulated, or across one of its layers. Whether and where the real crystal orders would depend on its anisotropy and on quantum fluctuations, which are left out."]}, "run_times": {"this_property": ["r²SCAN+U single point, 3 runs (28 atoms, 3×3×3 k-mesh, spin-polarised): 29 to 67 s each on 4 vCPUs (Intel Xeon), summing to 2.3 min.", "r²SCAN+U single point, 10 runs (spin-polarised): from 8 s (28 atoms, 3×3×3 k-mesh) to 21 s (56 atoms, 12 k-points) on 16 vCPUs (AMD EPYC), summing to 2.1 min.", "UppASD, classical Heisenberg Monte Carlo temperature scan with the model's ground state and spin waves (4 spins and 14 couplings per cell, supercells of some thousands of spins): 24 s on 16 vCPUs (AMD EPYC).", "Together these used 49 vCPU-minutes."]}}